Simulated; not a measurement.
{"step": "SiIOC(CH3)(CHC(CH3)(O))* → acac* + SiI*", "abbreviations": {"acac": "acetylacetonate, C5H7O2"}, "face": "PtSi(011)", "about": "Part of a network of reactions for the thermal atomic layer deposition of PtSi on itself. The slab was cut from the crystal at rev-vdW-DF2's lattice (a = 5.657, b = 3.626, c = 5.967 Å), and is 8.2 Å thick, with its lowest 50% of atoms held and Si outermost. In rev-vdW-DF2 it had the lowest surface energy of 37 endings of 9 low-index faces that aren't polar, each in its smallest cell, at chemical potentials midway between those of the film's equilibria with its two neighbouring solids. In rev-vdW-DF2's tests of this slab with Cl, CO and an adatom, a finer k-mesh than the energies' moved an energy of adsorption by up to 0.02 eV (1.4%), and more held layers by 0.11 eV (9.7%), where the percentages are of those energies' mean size.", "method": "Plane-wave PAW DFT in our DFT code. rev-vdW-DF2 made the structures and vibrations, from starts that learned potentials proposed, and r²SCAN+rVV10, optB88-vdW and RPBE are single points on those structures. optB88-vdW is close kin to rev-vdW-DF2, so their agreement shows little, and RPBE has no dispersion, so it binds large fragments too weakly. A star marks what is adsorbed. Each fragment is alone in its cell on a clean face, where a film that grows is crowded and rough. Energies are electronic, with no zero-point energy unless they say so. The slab is Pt48Si48, with its lowest 48 atoms held, in a cell of 1.58 nm² by 25 Å, with a dipole correction. Its k-mesh is 2×2 shifted for structures and 2×2 shifted for energies, which are extrapolated from a Gaussian smearing of 0.2 eV. Each energy had a search for lower electronic states. rev-vdW-DF2's also tested for a magnet, and the other methods have spin only where it found one. Wavenumbers are with the slab held still, so by the reduced mass the stretch of a bond to one of its atoms is too low, by up to about half where that atom is much the lighter. Reactants and products are each at their lowest found, and apart, from runs that aren't among those timed here. Atoms count as bonded within 1.22 times the sum of their covalent radii plus 0.1 Å, and hollows of different stacking aren't told apart.", "search": "The learned potential PET-MAD began 18 scans and 40 guesses with the bonds half made, and refined the lowest, which it also tried at 24 other places. Another learned potential climbed from 32 copies of the lowest tops. DFT tried 4 of the lowest paths, and a lower one may exist. Moves between sites and conformers are taken to be faster than the step. One calculator jumped between all these structures, which is the likely cause of any warning on its trajectory's energy.", "known_errors": ["Against 15 barriers of small molecules on Ru, Rh, Ir and NiAl, derived from measurements (three are those of functionals that match molecular beams, one of them RPBE), the mean absolute error was 0.41 eV (46% of the mean size) in rev-vdW-DF2, 0.50 (55%) in r²SCAN+rVV10, 0.35 (39%) in optB88-vdW and 0.16 (18%) in RPBE. On average rev-vdW-DF2 put the 7 from the gas 0.56 eV (77%) too low, the 5 splittings on the surface 0.29 eV (31%) too low and the 3 recombinations 0.28 eV (22%) too high. In rev-vdW-DF2, 29 differences between them of over 0.2 eV (0.87 on average) were 58% off, and 86% had the right sign. So rev-vdW-DF2 missed our pass mark (0.2 eV and 25%, with differences under 50% off and 85% right in sign). RPBE met it. Trends between faces are barely tested. No measured case had a halogen, a precursor or a large ligand, or was on Mo or a silicide.", "A random 162 steps were searched again on PET-MAD alone, about three times as hard and from another seed. In rev-vdW-DF2 its top was over 0.1 eV lower (about 14% of a typical barrier) in 24, and that much higher in 11. Only 10 of the lower ones were converged saddles that lead to the products, and those were at most 0.5 eV lower.", "As a test of the program alone, VASP made r²SCAN+rVV10 single points on the same structures for 1099 steps of smaller fragments without spin. Its barriers differed from our DFT code's by a mean 0.004 eV (0.6% of their mean size), and by at most 0.03."], "outcome": "The top is a saddle that was converged on DFT's forces, with a negative curvature along its mode. DFT relaxations from its two sides gave the structures before and after it. Those could stop at 0.05 eV/Å, so either may be a shelf and no true minimum.", "top_above_the_reactants_eV": {"rev-vdW-DF2": 1.58, "r²SCAN+rVV10": 1.94, "optB88-vdW": 1.61, "RPBE": 1.51, "range": "0.43 eV, 26% of their mean size (0.36 eV without RPBE)"}, "reaction_energy_eV": {"rev-vdW-DF2": 0.61, "r²SCAN+rVV10": 0.78, "optB88-vdW": 0.63, "RPBE": 0.38, "range": "0.40 eV, 67% of their mean size (0.17 eV without RPBE)", "signs": "agree"}, "rates": {"about": "By transition-state theory, at kT/h over the highest in free energy of the top and the two sides, with no tunnelling, diffusion or count of equivalent paths. Where two fragments meet, a constant is per site, and is to be multiplied by both coverages. The adsorbate's atoms vibrate harmonically on a rigid slab, with imaginary modes and those under 50 cm⁻¹ raised to that, which understates the entropy of what is loosely bound.", "°C": [200, 300, 400], "forward": {"rev-vdW-DF2_zero_point_change_to_the_top_eV": -0.08, "rev-vdW-DF2_prefactor_over_the_top_at_300_°C_per_s": "8.7e+13", "log10_rate_constant_per_s": {"rev-vdW-DF2": [-2.2, 0.7, 2.8], "r²SCAN+rVV10": [-6.0, -2.4, 0.1], "optB88-vdW": [-2.5, 0.5, 2.6], "RPBE": [-1.4, 1.3, 3.3], "range": [4.6, 3.7, 3.2], "range_without_RPBE": [3.8, 3.1, 2.7]}}, "backward": {"rev-vdW-DF2_zero_point_change_to_the_top_eV": -0.03, "rev-vdW-DF2_prefactor_over_the_top_at_300_°C_per_s": "3.4e+12", "log10_rate_constant_per_s": {"rev-vdW-DF2": [2.5, 4.3, 5.6], "r²SCAN+rVV10": [0.4, 2.6, 4.1], "optB88-vdW": [2.4, 4.2, 5.5], "RPBE": [0.8, 2.9, 4.3], "range": [2.1, 1.7, 1.5], "range_without_RPBE": [2.1, 1.7, 1.5]}}}, "in_rev-vdW-DF2": {"apart": {"SiIOC(CH3)(CHC(CH3)(O))*": "O to 1 Si; C to 1 Si; Si to 1 Pt and 1 Si", "acac*": "O to 1 Si (×2)", "SiI*": "Si to 2 Pt and 1 Si"}, "along_the_path": {"before": {"eV_against_the_top_on_the_structures_mesh": -0.49, "parting_O14–Si15_Å": 1.75, "bonded": "O to 1 Si; C to 1 Si; Si to 2 Pt and 1 Si"}, "top": {"eV_against_the_top_on_the_structures_mesh": 0.0, "parting_O14–Si15_Å": 2.71, "bonded": "O to 1 Si; C to 1 Si; Si to 1 Pt and 1 Si"}, "after": {"eV_against_the_top_on_the_structures_mesh": -0.12, "parting_O14–Si15_Å": 3.61, "bonded": "O to 1 Si; C to 1 Si; Si to 2 Pt and 2 Si"}}, "at_the_top": {"bonds_to_the_slab_Å": {"O6–Si(s)": [1.77], "C7–Si(s)": [2.11], "Si15–Si(s)": [2.41], "Si15–Pt(s)": [2.42]}, "own_bonds_Å": {"C1–C5": 1.49, "C5–O6": 1.33, "C5–C7": 1.44, "C7–C9": 1.51, "C9–C10": 1.5, "C9–O14": 1.23, "Si15–I16": 2.51}, "bader_charge_e": -0.57, "bader_charges_e": {"C1": 0.02, "C5": 0.63, "O6": -1.32, "C7": -0.41, "C9": 0.94, "C10": -0.01, "O14": -1.13, "Si15": 0.79, "I16": -0.41}, "work_function_eV": {"clean": 5.07, "with_it": 4.57}, "d_band_centre_of_the_bonded_atoms_when_clean_eV": -3.52, "largest_move_of_a_slab_atom_Å": 0.31, "wavenumbers_cm-1": "84i 24 33 66 75 86 97 112 121 130 143 149 208 273 295 332 355 368 412 493 531 564 577 772 892 895 970 973 985 992 1150 1189 1279 1330 1336 1358 1394 1397 1402 1422 1600 2911 2933 2958 2988 3011 3039 3048", "structure_Å": "C1 0.00 0.00 2.44; H2 -1.05 -0.30 2.52; H3 0.34 0.33 3.44; H4 0.09 0.87 1.77; C5 0.88 -1.11 1.99; O6 2.11 -0.78 1.59; C7 0.42 -2.47 1.94; H8 -0.59 -2.59 2.37; C9 1.25 -3.70 2.24; C10 2.73 -3.58 2.44; H11 2.94 -2.88 3.27; H12 3.22 -3.16 1.55; H13 3.15 -4.57 2.66; O14 0.66 -4.77 2.34; Si15 0.94 -7.08 0.94; I16 1.00 -8.35 3.10; Si(s) 2.36 -0.33 -0.11; Si(s) 0.04 -2.78 -0.11; Pt(s) 2.76 -7.01 -0.66; Si(s) -1.12 -6.24 -0.02"}}, "run_times": ["a search for a fragment's poses with the learned potential PET-MAD (112 atoms): 1,510 s on 16 vCPUs (AMD EPYC).", "a search for a step's saddles with the learned potential PET-MAD (112 atoms): 855 s on 16 vCPUs (Intel Xeon).", "rev-vdW-DF2 search for a saddle and its ends in our DFT code, with the learned potential PET-MAD choosing the steps, 2 runs (112 atoms): 1,145 to 1,558 s each on 16 vCPUs (AMD EPYC, Intel Xeon).", "rev-vdW-DF2 relaxation of a slab in our DFT code (96 atoms): 43 s on 16 vCPUs (AMD EPYC).", "rev-vdW-DF2 single point on a slab in our DFT code, with a search for lower electronic states, 3 runs (96 to 112 atoms): 25 to 298 s each on 16 vCPUs (AMD EPYC).", "r²SCAN+rVV10 single point on a slab in our DFT code, with a search for lower electronic states, 2 runs (96 to 112 atoms): 137 to 608 s each on 16 vCPUs (AMD EPYC, Intel Xeon).", "optB88-vdW single point on a slab in our DFT code, with a search for lower electronic states, 2 runs (96 to 112 atoms): 42 to 52 s each on 16 vCPUs (AMD EPYC).", "RPBE single point on a slab in our DFT code, with a search for lower electronic states, 2 runs (96 to 112 atoms): 25 to 40 s each on 16 vCPUs (AMD EPYC).", "searches for saddles and their ends with a learned potential, and not DFT (112 atoms): 28 s on one shared H100.", "rev-vdW-DF2 force constants of an adsorbate by finite differences in our DFT code, 3 runs (112 atoms): 1,024 to 2,705 s each on 16 vCPUs (Intel Xeon)."]}